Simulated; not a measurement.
{"formula": "La2YSnC", "space_group": "P4/mmm", "property": "Mössbauer parameters", "of": {"nucleus": "119Sn"}, "method": {"name": "r²SCAN", "program": "dft", "known_error": "In our tests its isomer shifts missed 27 measured ones by 0.12 mm/s on average, and its splittings were typically a quarter off, and too large for tin(II)."}, "notes": ["The parameters are for atoms at rest. Velocities are for the γ ray of 23.87 keV. The splitting has the sign of eQVzz, for the excited level's tabulated quadrupole moment Q of −132 mb (Stone, IAEA, INDC(NDS)-0833, 2021).", "The isomer shift is against CaSnO₃ or SnO₂, from the density at the nucleus by a straight line that is fitted to the measured shifts of 27 sites. How well it ranks similar crystals hasn't been tested.", "Spin–orbit coupling is left out, which can move the gradients at and beside Sn. In our tests it moved some heavy elements' by next to nothing, and Bi's in Bi₂Se₃ by over half."], "structure": {"cell": {"a": 5.217, "c": 4.943}, "sites": [["La", "2e", 0, 0.5, 0.5], ["Y", "1a", 0, 0, 0], ["Sn", "1c", 0.5, 0.5, 0], ["C", "1b", 0, 0, 0.5]], "relaxed_in": "r²SCAN", "starting_structure": "a calculated one from the Alexandria database"}, "values": {"sites": {"Sn": {"isomer_shift_mm_per_s": 1.77, "quadrupole_splitting_mm_per_s": 0.57, "Vzz_1e21_V_per_m2": -6.93, "asymmetry": 0, "Vzz_axis": "along c"}}}, "ground_state": {"method": "r²SCAN", "program": "dft", "energy_above_hull_meV_per_atom": 37, "magnetic_order": "none"}, "notes_on_the_results": {"notes": ["By Löwdin's projections, Sn's valence shell holds 1.41 s and 3.21 p electrons, of which the p orbital along the axis of Vzz holds 1.08 electrons, and the two across it 1.06 each on average. These counts move charge from anions to cations, so they compare only between sites with like neighbours, and to about 0.03 electron. In our tests an imbalance of under 0.2 electron followed the gradient poorly. In a few test crystals an s electron was worth about +3.6 mm/s of shift, and a p electron −0.4."]}, "run_times": {"this_property": ["r²SCAN single point with electric field gradients, 2 runs (5 atoms): 19 s (1,296 k-points) and 21 s (2,816 k-points) on 4 vCPUs (AMD EPYC).", "r²SCAN single point (5 atoms, 640 k-points): 13 s on 4 vCPUs (AMD EPYC).", "Together these used 3.5 vCPU-minutes."]}}